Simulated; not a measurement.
{"formula": "CuRe2(NH3)4O8", "space_group": "P-1", "property": "magnetic ground state among collinear orders", "method": {"name": "r²SCAN+rVV10", "program": "dft", "known_error": "On insulators without a U in our tests, it told rightly whether a magnet has a net moment or is an antiferromagnet in 124 of 135, missed measured ordered moments by 0.4 μB on average, and gave an order to 9 of 22 that really have none. Its competing phases and elements may have used any of our builds. Put on one zero, their energies agreed within 0.13 meV per atom in nine of ten, but about one magnetic run in fifty ended in another state."}, "notes": ["The moments are spins alone, and a site's is that within a sphere whose radius is about 0.4 of its atom's shortest bond.", "A label such as N1 counts that element's sites, in the structure's order.", "The values with spin–orbit coupling rest on a further run, with no atom moved and the spins started along c. All the others leave it out.", "r²SCAN binds monovalent Cu in oxides too weakly against divalent Cu and the metal, by about 0.1 eV for each Cu atom in our test against measurement. So it makes Cu₂O unstable against CuO and Cu, though the real one is stable.", "Without a U, the gap in r²SCAN+rVV10 of a compound with moments on an open d shell can be several times too narrow."], "caution": "Some of these results are doubtful; see the notes after them.", "values": {"magnetic_order": "ferromagnetic", "kind_of_order_is_decided_in_this_method": false, "net_moment_μB_per_formula_unit": 1.0, "magnetisation_T": 0.043, "site_moments_μB": {"Cu": 0.65, "N1": 0.03, "N2": 0.03}, "with_spin_orbit": {"sizes_of_spin_moments_μB": {"Cu": 0.65}, "net_spin_moment_μB_per_formula_unit": 1.0}, "without_it_on_the_same_k_points": {"sizes_of_spin_moments_μB": {"Cu": 0.65}, "net_spin_moment_μB_per_formula_unit": 1.0}, "list_of_orders": [{"order": "spins opposed in none of the Cu–Cu pairs at 6.45 Å, all at 6.68 Å and none at 7.31 Å", "energy_meV_per_magnetic_atom": -0.8}, {"order": "spins opposed in none of the Cu–Cu pairs at 6.45 Å, none at 6.68 Å and all at 7.31 Å", "energy_meV_per_magnetic_atom": -0.8}, {"order": "spins opposed in all of the Cu–Cu pairs at 6.45 Å, all at 6.68 Å and none at 7.31 Å", "energy_meV_per_magnetic_atom": -0.8}, {"order": "spins opposed in all of the Cu–Cu pairs at 6.45 Å, none at 6.68 Å and all at 7.31 Å", "energy_meV_per_magnetic_atom": -0.8}, {"order": "parallel spins", "energy_meV_per_magnetic_atom": 0}]}, "structure": {"cell": {"a": 6.448, "b": 6.682, "c": 7.31, "alpha": 67.28, "beta": 80.05, "gamma": 70.64}, "sites": [["Cu", "1a", 0, 0, 0], ["Re", "2i", 0.4091, 0.6477, 0.7178], ["O", "2i", 0.226, 0.8436, 0.542], ["O", "2i", 0.3077, 0.6905, 0.9398], ["O", "2i", 0.3338, 0.3109, 0.3481], ["O", "2i", 0.4185, 0.3774, 0.7353], ["N", "2i", 0.0295, 0.2274, 0.7254], ["N", "2i", 0.2254, 0.0745, 0.1031], ["H", "2i", 0.0022, 0.179, 0.6177], ["H", "2i", 0.0875, 0.6222, 0.2847], ["H", "2i", 0.1699, 0.1336, 0.2172], ["H", "2i", 0.1774, 0.2607, 0.6892], ["H", "2i", 0.2957, 0.1876, 0.9958], ["H", "2i", 0.3469, 0.9269, 0.1599]], "relaxed_in": "r²SCAN+rVV10", "starting_structure": "a calculated one from the Open Quantum Materials Database"}, "ground_state": {"method": "r²SCAN+rVV10", "program": "dft", "energy_above_hull_meV_per_atom": 11}, "notes_on_the_results": {"notes": ["By their coarse meshes of k-points, the list's energies can be several meV off.", "The lowest orders that were compared lie within 1 meV per magnetic atom of each other, so in this method the crystal would order only below about 10 K, if at all, unless other pairs of spins couple more strongly.", "The magnetic order is undecided, since the lowest states are too close to rank with confidence. One of them has opposed spins and no net moment, and the values are for another.", "No state is clearly lower than this one, of those found from nine collinear starts. The list's distances and energies, per Cu, are from rougher runs with fewer k-points, on the structure relaxed from parallel spins. With the full k-points, and relaxed only where that promised a gain, the best other state lies 0.8 meV per Cu lower. That is so slight that parallel spins are shown by convention. The gap depends on the order: in r²SCAN+rVV10 and on the same k-points, another state, with opposed spins and no net moment, has a gap that is 0.12 eV wider. The list leaves out further states, from 0.0 up."]}}